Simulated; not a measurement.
{"formula": "SrHfCu4Al2", "space_group": "P-6m2", "property": "relaxed structure and formation energy", "method": {"name": "r²SCAN", "program": "dft", "known_error": "On alloys and other crystals with few anions or none in our tests, it missed measured formation enthalpies by 0.05 eV per atom and volumes by 1.5% on average. Its competing phases and elements may have used any of our builds. Put on one zero, their energies agreed within 0.13 meV per atom in nine of ten, but about one magnetic run in fifty ended in another state."}, "notes": ["A learned potential took the relaxation's first steps, and DFT finished it. No distortion of lower symmetry was looked for, except any that an order of spins or orbitals brings, so the crystal may be unstable against one.", "The values with spin–orbit coupling rest on a further run, with no atom moved and the spins started along c. All the others leave it out.", "The hull is built from a list of measured and predicted phases of these elements, in the same method. Most of those were relaxed by a learned potential and then loosely by DFT, which in a few left the potential's cell as it was.", "In our tests the cohesive energies of 22 transition metals missed by 0.4 eV per atom on average, and a compound carries its elements' errors in proportion.", "The states at the Fermi level are averaged over about 0.1 eV.", "A label such as Cu1 counts that element's sites, in the structure's order.", "The formation energy is relative to fcc Sr (ferromagnetic in r²SCAN, unlike the real metal; the moments lower that metal by about 8 meV per Sr atom), hcp Hf, fcc Cu and fcc Al.", "Our list of phases has no other structure of this formula, so none was compared."], "caution": "Some of these results are doubtful; see the notes after them.", "values": {"formation_energy_eV_per_atom": -0.24, "energy_above_hull_meV_per_atom": 79, "cohesive_energy_eV_per_atom": 4.1, "band_gap_eV": 0.0, "states_at_fermi_level_per_eV_per_atom": 0.37, "unenhanced_sommerfeld_coefficient_mJ_per_K2_per_mol_of_atoms": 0.88, "density_g_per_cm3": 6.74, "volume_Å3_per_atom": 17.7, "magnetic_order": "ferromagnetic", "kind_of_order_is_decided_in_this_method": false, "net_moment_μB_per_formula_unit": 0.45, "formation_energy_with_spin_orbit_eV_per_atom": -0.239, "band_gap_with_spin_orbit_eV": 0.0, "states_at_fermi_level_with_spin_orbit_per_eV_per_atom": 0.37, "dimensions_of_bonding": 3, "is_polar": false, "nearest_neighbours_Å": {"Cu–Al": 2.49, "Hf–Cu": 2.55, "Sr–Cu": 3.14}, "neighbours": {"Sr": "8 Cu (6 at 3.14 and 2 at 3.17 Å)", "Hf": "8 Cu (2 at 2.55 and 6 at 2.80 Å) and 6 Al at 3.01 Å", "Cu1": "3 Al at 2.49 Å, 4 Cu (1 at 2.67 and 3 at 2.74 Å), 3 Hf at 2.80 Å and 1 Sr at 3.17 Å", "Cu2": "1 Hf at 2.55 Å, 3 Al at 2.59 Å, 3 Cu at 2.74 Å and 3 Sr at 3.14 Å", "Al": "6 Cu (3 at 2.49 and 3 at 2.59 Å) and 3 Hf at 3.01 Å"}, "shortest_distances_of_other_pairs_Å": {"Al–Al": 3.49, "Sr–Al": 3.7}, "lowest_mixture_of_other_formulas": [{"formula": "Hf6Cu16Al7", "space_group": "Fm-3m", "share_of_atoms": 0.453, "formation_energy_eV_per_atom": -0.364, "structure_is_by_analogy": true}, {"formula": "SrCu2Al", "space_group": "R-3m", "share_of_atoms": 0.438, "formation_energy_eV_per_atom": -0.258, "structure_is_by_analogy": true}, {"formula": "HfCuAl", "space_group": "P-62m", "share_of_atoms": 0.094, "formation_energy_eV_per_atom": -0.441, "structure_is_from": "Alexandria"}, {"formula": "Sr", "share_of_atoms": 0.016}], "energy_above_that_mixture_meV_per_atom": 79}, "structure": {"cell": {"a": 4.258, "c": 9.015}, "sites": [["Sr", "1a", 0, 0, 0], ["Hf", "1d", "1/3", "2/3", 0.5], ["Cu", "2g", 0, 0, 0.352], ["Cu", "2h", "1/3", "2/3", 0.2171], ["Al", "2i", "2/3", "1/3", 0.3066]], "relaxed_in": "r²SCAN", "before_relaxation": {"source": "a calculated one from the Open Quantum Materials Database", "space_group": "P-6m2", "cell": {"a": 4.285, "c": 8.799}, "sites": [["Sr", "1a", 0, 0, 0], ["Hf", "1d", "1/3", "2/3", 0.5], ["Cu", "2g", 0, 0, 0.3513], ["Cu", "2h", "1/3", "2/3", 0.2078], ["Al", "2i", "2/3", "1/3", 0.3047]]}}, "notes_on_the_results": {"notes": ["The magnetic order is undecided, since no order with opposed spins was tried. DFT often gives a metal weak moments that the real one lacks, so this one's may not be real."]}, "run_times": {"relaxation_and_ground_state": ["The learned potential PET-MAD, first guess at the structure, which DFT may not use (8 atoms): 15 s on 4 vCPUs (Intel Xeon).", "r²SCAN single point, 6 runs (8 atoms): from 13 s (256 k-points, light settings) to 64 s (864 k-points, spin-polarised) on 4 vCPUs (AMD EPYC), summing to 2.5 min.", "r²SCAN relaxation, 3 runs (8 atoms): from 16 s (864 k-points, 5 steps) to 19 s (864 k-points, spin-polarised, 4 steps) on 16 vCPUs, summing to 53 s.", "r²SCAN single point with band energies (8 atoms, 864 k-points, bands at 158 k-points, spin-polarised): 26 s on 16 vCPUs (AMD EPYC).", "r²SCAN single point with density of states (8 atoms, 196 k-points, 1,568-point k-mesh for the density of states, spin-polarised): 18 s on 16 vCPUs (AMD EPYC).", "r²SCAN+SOC single point with density of states (8 atoms, 196 k-points, 1,568-point k-mesh for the density of states): 32 s on 16 vCPUs (AMD EPYC).", "Together these used 46 vCPU-minutes."]}}